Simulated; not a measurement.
{"formula": "Sc2Ru3Ga2", "space_group": "C2/m", "property": "plasma frequency and Fermi velocity", "method": {"name": "r²SCAN", "program": "The DFT code and BoltzTraP2 26.3.1", "known_error": "In our tests on 28 metals, its plasma frequencies missed the measured ones by 13% in the median and were mostly too high, most of all in the magnets Fe and FeSn, at 1.7 and 2.6 times the measured."}, "notes": ["BoltzTraP2 interpolated the bands from 513 irreducible k-points. The sums over the Fermi surface are at 300 K, without spin–orbit coupling. The plasma frequency is Drude's, unscreened. All electrons are taken to have one mean free path λ, which isn't calculated. Correlations that make electrons heavier are left out."], "values": {"plasma_frequency_eV": 2.43, "rms_fermi_velocity_1e5_m_per_s": 3.61, "resistivity_times_mean_free_path_1e-16_ohm_m2": 32.7, "lowest_plasma_frequency_eV": 2.22, "highest_plasma_frequency_eV": 2.66, "resistivity_times_mean_free_path_along_best_axis_1e-16_ohm_m2": 29.2, "resistivity_times_mean_free_path_along_worst_axis_1e-16_ohm_m2": 36.5}, "structure": {"cell": {"a": 8.067, "b": 4.346, "c": 6.441, "beta": 104.65}, "sites": [["Sc", "4i", 0.2997, 0, 0.8435], ["Ru", "2a", 0, 0, 0], ["Ru", "4i", 0.4019, 0, 0.3152], ["Ga", "4i", 0.1101, 0, 0.398]], "relaxed_in": "r²SCAN", "starting_structure": "a calculated one from the Alexandria database"}, "ground_state": {"method": "r²SCAN", "program": "dft", "energy_above_hull_meV_per_atom": 62, "magnetic_order": "none"}, "notes_on_the_results": {"notes": ["The plasma frequency is 2.66 eV along b, 2.38 at 11° from [101] and 2.22 at 2° from [10−1], with a root mean square of 2.43. On their own k-mesh, these sums have 0.27 states per eV and atom at the Fermi level.", "The resistivity times λ is 29.2 × 10⁻¹⁶ Ω m² along b, 33.2 at 16° from [101] and 36.5 at 3° from [10−1], with a harmonic mean of 32.7."]}, "run_times": {"this_property": ["r²SCAN single point with band energies, 3 runs (7 atoms, 400 k-points): from 10 s (bands at 205 k-points) to 16 s (bands at 320 k-points) on 16 vCPUs (AMD EPYC), summing to 37 s.", "BoltzTraP2, band interpolation and Boltzmann transport, 2 runs (7 atoms, 4 bands): 4 s (205 irreducible k-points) and 4 s (513 irreducible k-points) on 4 vCPUs (AMD EPYC).", "Together these used 10 vCPU-minutes."]}}